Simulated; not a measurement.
{"formula": "SnS2", "space_group": "R-3m", "property": "point defect", "of": {"defect": "Ga on Sn's site", "site": ["Sn", "6c", 0, 0, 0.4445]}, "method": {"name": "HSE06 supercell at one k-point, with the atoms held where r²SCAN+rVV10 left them after a search in PBEsol, and corrected for its size", "program": "VASP 6.6.1, with our DFT code for the band gap and the permittivities, and pydefect 0.10.1 for the correction", "known_error": "Only two deep acceptors' levels were checked, which were 0.06 and 0.13 eV deeper than measured; it binds localised holes less deeply than our study in r²SCAN, by up to 2 eV in the widest gaps."}, "notes": ["Charges from +1 to −1 were calculated, in a supercell of 63 atoms whose images lie 9.7 Å apart. There, at one mean-value k-point, away from Γ, VASP relaxed twelve defect structures with PBEsol, and then, with r²SCAN+rVV10, the best at each charge that the defect held. A relaxation stops, often at its first step in the second functional, once it is predicted to gain under 4 meV more in the first or 8 meV in the second, and that gain is counted. One that runs out of steps may have up to 50 meV left. The size correction (after Kumagai and Oba) uses a static permittivity of 5.6 to 16.9 by axis. Of two sites it is on the one that is lowest at a charge of −1, by 0.03 eV in PBEsol. Its other charges were started only there, and on another site its levels may differ.", "VASP then ran HSE06 on four of the defect's structures and on the perfect cell, with the atoms held. Those are the states that were stable in r²SCAN or might become so, and the hybrid hasn't tested any other charge. The valence-band top is the perfect cell's highest level, moved by r²SCAN's step from its k-point to the true top, and the gap of 2.3 eV is HSE06's by our DFT code. These values leave out spin–orbit coupling, which hardly changes the ground state's gap.", "This Ga has no valence electron left to give once the defect's charge is −1, so at +1 the further holes are on the host's atoms. Only the nearest neighbours are listed, so longer bonds may be left out.", "The remaining notes are on the crystal's structure and ground state.", "The gap in r²SCAN+rVV10 is typically 20 to 30% too narrow, by our tests."], "structure": {"cell": {"a": 3.661, "c": 53.699}, "sites": [["Sn", "3a", 0, 0, 0], ["Sn", "6c", 0, 0, 0.4445], ["S", "6c", 0, 0, 0.1385], ["S", "6c", 0, 0, 0.2494], ["S", "6c", 0, 0, 0.3606]], "relaxed_in": "r²SCAN+rVV10", "starting_structure": "a calculated one from the Materials Cloud three-dimensional crystals database, as copied in the data set Massive Atomic Diversity"}, "values": {"host_band_gap_eV": 2.27, "stable_charges": [1, -1], "further_charges_may_be_stable": true, "transition_levels": [{"charges": "+1/-1", "above_valence_band_eV": 0.68, "below_conduction_band_eV": 1.58}]}, "ground_state": {"method": "r²SCAN+rVV10", "program": "our DFT code", "energy_above_hull_meV_per_atom": 0, "magnetic_order": "none"}, "notes_on_the_results": {"notes": ["As the Fermi level rises through the gap, the defect's charge goes from +1 to −1. (+1/−1) lies 0.68 eV above the valence-band top and 1.58 eV below the conduction-band bottom. It takes more than one electron at once, but there the charge 0 lies 0.06 eV higher, so near that a negative U isn't shown.", "Counting from the valence-band top, the study from r²SCAN+rVV10's energies, in the same gap, has (+1/0) unsettled at 0.42 eV; (0/−1) at 0.69 eV. That study's energy at a charge of 0 isn't plain r²SCAN's, whose self-interaction tends to spread a carrier. The trapped hole's energy is taken from its orbital, as calculated in the same structure without that carrier.", "At a charge of −1, it has 6 S at 2.49 to 2.52 Å, where Sn had 6 S at 2.57 Å. At a charge of +1, it has 6 S at 2.24 to 2.77 Å, where Sn had 6 S at 2.57 Å, and lies 0.6 Å off the site, and 2 S atoms have moved 0.7 to 0.8 Å towards the defect's site, and two S have formed a bond of 2.16 Å.", "With self-interaction taken out, the study in r²SCAN traps a hole 0.69 eV from the valence-band top, at a charge of 0. Methods can differ by half an eV or more on such a carrier, even on one structure."]}, "run_times": {"this_property": ["Our DFT code, r²SCAN single point, 2 runs (9 atoms): 4 s (49 k-points) and 8 s (200 k-points) on 4 vCPUs (AMD EPYC).", "Our DFT code, r²SCAN single point with band energies, 3 runs (9 atoms): from 6 s (49 k-points, bands at 28 k-points) to 8 s (49 k-points, bands at 39 k-points) on 4 vCPUs (AMD EPYC), summing to 21 s.", "Our DFT code, HSE06 single point with band energies (9 atoms, 49 k-points, bands at 2 k-points): 26 s on 16 vCPUs (AMD EPYC).", "Our DFT code, r²SCAN DFPT Γ-point phonons, permittivity and Born charges with their ground state (9 atoms, 100 k-points, further k-points of its own for the field's response): 23 s on 16 vCPUs (AMD EPYC).", "pydefect, finite-size charge corrections, 21 runs: 2 to 6 s each on 4 vCPUs, summing to 63 s.", "Its runs, timed or not, include those on the perfect crystal, and the semilocal search for the defect's structures."]}}